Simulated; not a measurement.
{"formula": "La5AgZn4", "space_group": "P4/mmm", "property": "magnetic moments under pressure", "method": {"name": "r²SCAN, from cells of slightly less and more volume with the shape and atoms relaxed, at 0 K", "program": "dft", "known_error": "In our tests of r²SCAN on three strongly magnetic metals, the net moment's fall with pressure was within 12% of the measured one in two of them, but three times too small in YFe₂, and in 29 crystals whose d ln m/d ln V was 1 or more, another meta-GGA found no magnetic order in half, and typically differed by a factor of two in the rest."}, "caution": "The crystal's structure or ground state is in some doubt; see the notes after the results.", "values": {"log_moment_slope_with_log_volume": 2.9, "hydrostatic_bulk_modulus_GPa": 50.3}, "structure": {"cell": {"a": 3.772, "c": 18.76}, "sites": [["La", "1a", 0, 0, 0], ["La", "2g", 0, 0, 0.1988], ["La", "2g", 0, 0, 0.3953], ["Ag", "1d", 0.5, 0.5, 0.5], ["Zn", "2h", 0.5, 0.5, 0.1], ["Zn", "2h", 0.5, 0.5, 0.2966]], "relaxed_in": "r²SCAN", "starting_structure": "a calculated one from the Alexandria database"}, "ground_state": {"method": "r²SCAN", "program": "dft", "energy_above_hull_meV_per_atom": 0, "magnetic_order": "ferrimagnetic", "kind_of_order_is_decided_in_this_method": false}, "notes_on_the_results": {"notes": ["With 2% less and more volume (steps of 0.02 in ln V), and the shape and atoms relaxed, in the same magnetic order, the pressure changes by +1.05 and −0.97 GPa, which is a bulk modulus of 50.3 GPa. Each 1% of volume changes a by 0.31% and c by 0.37%.", "The integral of the spin density's size, which is 0.06 μB per atom, changes by −5.51% when squeezed and by +6.09% when stretched, so d ln m/d ln V is 2.90. The net moment changes by +0.013 and −0.014 μB per formula unit.", "The remaining notes are on the crystal's structure and ground state.", "The magnetic order is undecided, since the lowest states are too close to rank with confidence. DFT often gives a metal weak moments that the real one lacks, so this one's may not be real."]}, "run_times": {"this_property": ["r²SCAN relaxation in a fixed cell, 5 runs (10 atoms, 324 k-points, spin-polarised): from 36 s (1 step) to 61 s (3 steps) on 16 vCPUs, summing to 4.0 min."]}}